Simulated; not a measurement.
{"formula": "Bi2Zr2O7", "space_group": "P2_1", "property": "Bader charges", "method": {"name": "r²SCAN, with Bader's analysis of the density", "program": "our DFT code", "known_error": "In our tests on over 100 crystals, our DFT code's and VASP's mean charges of an element differed by 0.01 e in the median, and by about 0.3 e at most, in perchlorates, where our DFT code's match a calculation with all the electrons."}, "notes": ["Sites are numbered by element in the order of the structure's list, and are given only where an element's atoms differ by 0.05 e or more.", "A Bader charge is not an oxidation state: in a salt it's usually smaller, and in an alloy it also counts how the atoms share the space.", "Our own script averages the atoms' charges, and gives any maximum of the density on a bond between two like atoms of a non-metal or metalloid to those atoms.", "The values leave out spin–orbit coupling.", "The remaining notes are on the crystal's structure and ground state.", "With spin–orbit coupling a gap in r²SCAN is usually too narrow, so it needn't be nearer the real one than the gap without."], "caution": "The crystal's structure or ground state is in some doubt; see the notes after the results.", "structure": {"cell": {"a": 8.06, "b": 5.764, "c": 13.801, "beta": 98.45}, "sites": [["Bi", "2a", 0.1322, -0.0028, 0.0601], ["Bi", "2a", 0.2235, 0.5, 0.3837], ["Bi", "2a", 0.2843, 0.9825, 0.6186], ["Bi", "2a", 0.3692, 0.4319, 0.9083], ["Zr", "2a", 0.0313, 0.5054, 0.6088], ["Zr", "2a", 0.0792, 0.9879, 0.8145], ["Zr", "2a", 0.4165, 0.4851, 0.178], ["Zr", "2a", 0.477, 0.0035, 0.3883], ["O", "2a", 0.0137, 0.204, 0.6857], ["O", "2a", 0.0608, 0.8153, 0.5212], ["O", "2a", 0.0821, 0.2561, 0.9187], ["O", "2a", 0.116, 0.779, 0.9345], ["O", "2a", 0.1242, 0.732, 0.718], ["O", "2a", 0.1802, 0.4316, 0.2154], ["O", "2a", 0.2235, 0.1037, 0.3886], ["O", "2a", 0.2709, 0.4118, 0.5827], ["O", "2a", 0.3308, 0.1027, 0.8179], ["O", "2a", 0.3769, 0.7878, 0.1003], ["O", "2a", 0.4, 0.2859, 0.0529], ["O", "2a", 0.428, 0.6922, 0.3174], ["O", "2a", 0.4531, 0.8157, 0.5222], ["O", "2a", 0.4858, 0.7295, 0.7212]], "relaxed_in": "r²SCAN", "starting_structure": "a calculated one from the Alexandria database"}, "values": {"mean_charges_e": {"Bi": 1.96, "Zr": 2.67, "O": -1.32}, "charges_of_unlike_sites_e": {"O1": -1.34, "O2": -1.35, "O3": -1.31, "O4": -1.28, "O5": -1.32, "O6": -1.33, "O7": -1.34, "O8": -1.34, "O9": -1.34, "O10": -1.3, "O11": -1.29, "O12": -1.33, "O13": -1.34, "O14": -1.32}, "mean_basin_volumes_Å3": {"Bi": 18.7, "Zr": 10.2, "O": 14.4}}, "ground_state": {"method": "r²SCAN", "program": "our DFT code", "energy_above_hull_meV_per_atom": 62, "magnetic_order": "none"}, "notes_on_the_results": {"notes": ["The remaining notes are on the crystal's structure and ground state.", "Another structure of this formula, one built by analogy with a form of Bi₂Hf₂O₇, in space group C2, lies 29 meV per atom below the crystal.", "The ground state's band edges weren't searched for again with spin–orbit coupling, so its gap with that may be too wide.", "Without spin–orbit coupling, a wide gap in r²SCAN of an oxide of Bi is typically within about 10% of the measured edge of absorption."]}, "run_times": {"this_property": ["Our DFT code, r²SCAN single point with Bader charges (44 atoms, 72 k-points): 70 s on 16 vCPUs (AMD EPYC)."]}}